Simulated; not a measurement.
{"formula": "Co5Pd", "space_group": "Cmmm", "property": "magnetic moments under pressure", "method": {"name": "r²SCAN, from cells of slightly less and more volume with the shape and atoms relaxed, at 0 K", "program": "dft", "known_error": "In our tests of r²SCAN on three strongly magnetic metals, the net moment's fall with pressure was within 12% of the measured one in two of them, but three times too small in YFe₂, and in 29 crystals whose d ln m/d ln V was 1 or more, another meta-GGA found no magnetic order in half, and typically differed by a factor of two in the rest."}, "notes": ["The remaining notes are on the crystal's structure and ground state.", "r²SCAN puts the magnetic metals Cr, Fe and Co too low in energy beside many of their compounds, so one that has been made can seem unstable, most of all where that element is among its competing phases.", "r²SCAN can give a metal moments that are too large, or that the real one lacks, and can choose the wrong order."], "caution": "Some of these results are doubtful; see the notes after them.", "structure": {"cell": {"a": 3.624, "b": 10.583, "c": 3.635}, "sites": [["Co", "2a", 0, 0, 0], ["Co", "4i", 0, 0.3286, 0], ["Co", "4j", 0, 0.172, 0.5], ["Pd", "2c", 0.5, 0, 0.5]], "relaxed_in": "r²SCAN", "starting_structure": "a calculated one from the Alexandria database"}, "values": {"log_moment_slope_with_log_volume": 0.35, "hydrostatic_bulk_modulus_GPa": 198}, "ground_state": {"method": "r²SCAN", "program": "dft", "energy_above_hull_meV_per_atom": 55, "magnetic_order": "ferromagnetic"}, "notes_on_the_results": {"notes": ["With 2% less and more volume (steps of 0.02 in ln V), and the shape and atoms relaxed, in the same magnetic order, the pressure changes by +4.16 and −3.76 GPa, which is a bulk modulus of 198 GPa. Each 1% of volume changes a by 0.28%, b by 0.42% and c by 0.30%.", "The integral of the spin density's size, which is 1.86 μB per atom, changes by −0.74% when squeezed and by +0.65% when stretched, so d ln m/d ln V is 0.35. The net moment changes by −0.067 and +0.059 μB per formula unit.", "Its elastic constants didn't settle whether the structure is mechanically stable, and these results are for it with its symmetry kept."]}, "run_times": {"this_property": ["r²SCAN relaxation in a fixed cell, 8 runs (6 atoms, 1,344 k-points, spin-polarised): from 15 s (1 step) to 32 s (3 steps) on 16 vCPUs (AMD EPYC), summing to 2.9 min."]}}